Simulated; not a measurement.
{"material": "amorphous Ta₇₁Sc₂₉ oxide", "family": "amorphous high-κ oxides", "design": {"base": "Ta", "second": "Sc", "second_percent": 29, "third": null, "third_percent": 0, "fourth": null, "fourth_percent": 0, "nitrogen": 0}, "nominal_atomic_percent": {"O": 68.85, "Sc": 9.03, "Ta": 22.12}, "method": "One cell of this glass, which learned potentials quenched from the melt and DFT then relaxed. One cell's values scatter about the glass's. Springs kept the hot anions from pairing. So fast a quench leaves more disorder than a real glass has, and the composition may really crystallise or unmix. VASP then calculated the cells in r²SCAN+rVV10 at one k-point, without spin. A cell counts as relaxed if no force is over 0.15 eV/Å. A learned potential proposes how the ions follow a strain or a field, and directions in which it slides are pinned. That can leave one cell's modulus a fifth too high. The moduli are Voigt's averages, an upper bound. Neighbours are counted within 1.32 times the cation's usual distance to its three nearest anions, and their means are over the cations. The mean bond length averages each kind of bond's median. The formation energy is from the elements' crystals and molecules, whose runs had their own cutoff and k-meshes, with no correction. The electrons' responses are plain r²SCAN's. The spectrum is of independent electrons on a finer mesh, with the empty bands raised by HSE06's shift. Tauc's line is fitted where α is 30,000 to 200,000 per cm, and no gap is given where it ends well below the cells' lowest transitions. The index is at 633 nm, from ε∞ in a finite field, with that spectrum's dispersion.", "check_against_measurements": {"summary": "Against measurements on dense films and bulk glasses of oxides and oxynitrides, this method's mean error, and its root-mean-square error in a change, were: density 1% low and 5% (45 cases); Young's modulus 18% low and 21% (29 cases); index 1% high and 3% (34 cases); dielectric constant κ 3% low and 37% (76 cases); Tauc gap 13% low and 23% (31 cases, and 1 with no value). Over amorphous materials of all sorts, they were 1% high and 2% for 50 bond lengths, and 1% high and 13% for 53 coordination numbers. No formation energy or thermal conductivity was compared.", "properties": {"density": {"bar": "met", "least_change_taken_as_resolved": "12%"}, "Young's modulus": {"bar": "missed, with an error in a change of 21% (23% among films), against a bar of 11% and 64% for predicting no change", "least_change_taken_as_resolved": "26%"}, "refractive index": {"bar": "missed, with an error in a change of 4.1% among films, against a bar of 3.5% and 19% for predicting no change", "least_change_taken_as_resolved": "7%"}, "dielectric constant κ": {"bar": "missed, with an error in a change of 37% (45% among films), against a bar of 15% and 90% for predicting no change", "least_change_taken_as_resolved": "57%"}, "Tauc gap": {"bar": "missed, with an error in a change of 23%, against a bar of 9% and 39% for predicting no change", "least_change_taken_as_resolved": "26%"}, "mean bond length": {"bar": "missed, with an error in a change of 2.7% among films, against a bar of 2% and 22% for predicting no change", "least_change_taken_as_resolved": "4%"}, "mean coordination number": {"bar": "missed, with an error in a change of 13% (15% among films), against a bar of 10% and 69% for predicting no change", "least_change_taken_as_resolved": "17%"}}}, "atoms_in_the_cell": {"O": 66, "Sc": 9, "Ta": 21}, "density_g_per_cm3": 6.608, "youngs_modulus_gpa": 90.506, "mean_coordination": 5.667, "mean_bond_length_angstrom": 2.011, "formation_energy_ev_per_atom": -3.224, "static_dielectric_constant": 16.007, "refractive_index": 2.059, "tauc_gap_ev": 4.779, "bulk_modulus_gpa": 87.367, "shear_modulus_gpa": 34.093, "electronic_dielectric_constant": 4.08, "hse06_gap_between_levels_at_gamma_ev": 4.787, "failures": [], "structure_from_the_learned_potential": {"cubic_cell_side_angstrom": 10.991, "positions_angstrom": {"O": [[9.432, 8.575, 10.425], [1.402, 5.83, 7.556], [5.33, 1.553, 0.377], [0.55, 10.29, 0.684], [7.268, 4.288, 4.865], [9.505, 10.851, 6.969], [4.019, 1.835, 4.189], [3.641, 5.396, 8.49], [1.936, 3.596, 6.185], [10.456, 3.326, 1.301], [7.338, 8.338, 2.543], [9.531, 9.517, 4.727], [9.524, 1.397, 4.632], [10.616, 0.204, 9.594], [4.065, 10.352, 6.585], [3.797, 7.221, 3.335], [1.835, 7.272, 10.077], [5.315, 9.315, 3.972], [0.697, 8.947, 6.634], [7.451, 7.972, 5.006], [4.211, 8.096, 8.715], [3.335, 3.195, 1.877], [3.1, 0.399, 1.884], [4.468, 6.664, 0.204], [10.18, 7.046, 8.092], [1.621, 1.921, 10.88], [5.392, 4.551, 10.278], [9.273, 1.003, 1.489], [5.326, 10.645, 9.038], [1.454, 9.343, 4.132], [8.833, 5.659, 9.93], [2.132, 0.101, 8.344], [6.302, 2.288, 8.884], [8.17, 0.344, 9.429], [5.848, 0.497, 2.902], [2.783, 4.653, 10.845], [1.741, 5.472, 2.276], [9.101, 2.719, 9.675], [1.737, 1.179, 5.524], [2.958, 9.996, 10.276], [1.706, 6.535, 5.174], [9.875, 7.016, 5.316], [7.162, 10.558, 0.555], [6.068, 5.948, 3.212], [1.958, 8.332, 1.779], [0.314, 4.672, 10.264], [8.576, 2.54, 7.03], [7.96, 4.271, 0.992], [0.171, 2.128, 7.952], [10.982, 7.575, 3.093], [7.996, 8.502, 7.778], [8.705, 6.108, 2.958], [3.422, 4.384, 4.391], [4.852, 9.158, 1.134], [4.726, 6.716, 5.792], [0.248, 0.303, 3.192], [5.835, 3.548, 2.542], [6.154, 5.425, 8.138], [3.506, 2.665, 8.618], [6.798, 10.506, 6.064], [6.822, 7.475, 9.859], [6.446, 1.849, 5.126], [9.602, 9.26, 2.131], [0.939, 2.874, 3.229], [4.793, 3.829, 6.567], [8.79, 3.242, 3.363]], "Sc": [[3.146, 5.352, 6.316], [3.243, 8.267, 0.293], [0.372, 10.558, 5.314], [5.202, 0.081, 4.981], [4.472, 4.769, 1.019], [5.289, 3.62, 4.622], [9.313, 10.429, 0.182], [1.491, 3.715, 1.099], [2.028, 1.968, 7.438]], "Ta": [[8.121, 2.577, 5.237], [9.549, 1.31, 8.251], [7.504, 4.632, 2.783], [9.468, 4.103, 10.77], [4.373, 1.591, 2.068], [9.049, 7.885, 3.56], [1.928, 6.957, 3.288], [0.517, 9.488, 2.466], [5.053, 3.702, 8.46], [6.411, 0.774, 10.019], [5.311, 6.507, 9.407], [6.231, 9.767, 2.067], [0.268, 7.177, 6.522], [2.304, 2.783, 4.511], [10.17, 1.898, 2.779], [1.421, 0.249, 10.269], [8.227, 9.43, 6.2], [8.707, 7.433, 9.25], [1.831, 5.598, 9.459], [5.501, 7.399, 4.307], [3.757, 9.898, 8.339]]}}, "structure_relaxed_by_dft": {"cubic_cell_side_angstrom": 10.975, "positions_angstrom": {"O": [[9.431, 8.529, 10.419], [1.424, 5.837, 7.538], [5.345, 1.573, 0.373], [0.538, 10.255, 0.675], [7.268, 4.287, 4.852], [9.525, 10.815, 6.93], [4.038, 1.848, 4.191], [3.639, 5.411, 8.502], [1.943, 3.605, 6.152], [10.406, 3.384, 1.339], [7.302, 8.284, 2.516], [9.536, 9.496, 4.673], [9.53, 1.398, 4.623], [10.611, 0.181, 9.559], [4.078, 10.372, 6.583], [3.801, 7.237, 3.313], [1.81, 7.255, 10.081], [5.321, 9.299, 3.949], [0.721, 8.954, 6.648], [7.448, 7.939, 4.968], [4.216, 8.077, 8.712], [3.314, 3.199, 1.888], [3.126, 0.418, 1.87], [4.462, 6.666, 0.247], [10.184, 7.022, 8.104], [1.57, 1.939, 10.9], [5.366, 4.542, 10.31], [9.312, 1.005, 1.436], [5.29, 10.629, 9.061], [1.44, 9.256, 4.11], [8.78, 5.618, 9.888], [2.141, 0.146, 8.341], [6.281, 2.273, 8.86], [8.162, 0.298, 9.364], [5.868, 0.503, 2.894], [2.773, 4.675, 10.863], [1.753, 5.479, 2.296], [9.094, 2.654, 9.69], [1.745, 1.183, 5.488], [2.926, 9.955, 10.248], [1.709, 6.55, 5.177], [9.855, 7.057, 5.329], [7.17, 10.547, 0.553], [6.028, 5.921, 3.133], [1.932, 8.322, 1.772], [0.293, 4.656, 10.236], [8.574, 2.523, 7.031], [7.908, 4.274, 0.965], [0.183, 2.141, 7.945], [10.932, 7.539, 3.052], [7.979, 8.462, 7.75], [8.704, 6.056, 2.978], [3.44, 4.396, 4.382], [4.834, 9.176, 1.11], [4.75, 6.698, 5.764], [0.248, 0.283, 3.194], [5.802, 3.508, 2.558], [6.157, 5.414, 8.17], [3.453, 2.723, 8.644], [6.834, 10.467, 6.001], [6.804, 7.492, 9.882], [6.433, 1.839, 5.149], [9.539, 9.248, 2.1], [0.934, 2.855, 3.202], [4.777, 3.833, 6.59], [8.698, 3.156, 3.314]], "Sc": [[3.148, 5.352, 6.319], [3.224, 8.255, 0.303], [0.38, 10.537, 5.293], [5.214, 0.083, 4.981], [4.449, 4.794, 1.085], [5.287, 3.615, 4.656], [9.299, 10.399, 0.142], [1.466, 3.729, 1.106], [2.033, 1.991, 7.415]], "Ta": [[8.112, 2.571, 5.233], [9.546, 1.296, 8.228], [7.478, 4.61, 2.759], [9.442, 4.081, 10.748], [4.404, 1.619, 2.063], [9.012, 7.857, 3.529], [1.924, 6.983, 3.297], [0.468, 9.466, 2.449], [5.042, 3.706, 8.494], [6.423, 0.761, 10.009], [5.298, 6.504, 9.434], [6.218, 9.751, 2.057], [0.283, 7.182, 6.529], [2.318, 2.782, 4.477], [10.156, 1.9, 2.766], [1.416, 0.263, 10.262], [8.262, 9.396, 6.175], [8.684, 7.406, 9.235], [1.826, 5.582, 9.454], [5.509, 7.379, 4.264], [3.732, 9.881, 8.333]]}}, "run_times": ["melt and quench on the learned potential PET-MAD-S 1.6 (with VASP's single points, to correct its pressure), 6 runs (96 to 103 atoms): 5,459 to 7,252 s each on 4 vCPUs (AMD EPYC).", "r²SCAN+rVV10 relaxation in VASP, 6 runs (96 to 103 atoms): 519 to 4,183 s each on 16 vCPUs (AMD EPYC).", "r²SCAN response to a field in VASP, 4 runs (96 to 103 atoms): 1,844 to 2,942 s each on 16 vCPUs (AMD EPYC, Intel Xeon).", "r²SCAN+rVV10 force constants in VASP, 4 runs (96 to 103 atoms): 585 to 841 s each on 16 vCPUs (AMD EPYC, Intel Xeon).", "r²SCAN+rVV10 elastic constants in VASP, 6 runs (96 to 103 atoms): 1,205 to 1,713 s each on 16 vCPUs (AMD EPYC).", "HSE06 levels in VASP, 4 runs (96 to 103 atoms): 282 to 415 s each on 16 vCPUs (AMD EPYC, Intel Xeon).", "r²SCAN optical spectrum in VASP, 4 runs (96 to 103 atoms): 720 to 1,182 s each on 16 vCPUs (AMD EPYC)."]}